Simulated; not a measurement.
{"formula": "BaHgSe2", "space_group": "Pmc2_1", "property": "point defect", "of": {"defect": "Ba on Hg's site", "site": ["Hg", "2b", 0.5, 0.1433, 0.5066]}, "method": {"name": "DD-RSH-CAM supercell at one k-point, with the atoms held where r²SCAN+rVV10 left them after a search in PBEsol, and corrected for its size", "program": "VASP 6.6.1, with our DFT code for the band gap and the permittivities, and pydefect 0.10.1 for the correction"}, "notes": ["Charges from +2 to −2 were calculated, in a supercell of 64 atoms whose images lie 11.6 Å apart. There, at one mean-value k-point, away from Γ, VASP relaxed 19 defect structures with PBEsol, and then, with r²SCAN+rVV10, the best at each charge that the defect held. A relaxation stops, often at its first step in the second functional, once it is predicted to gain under 4 meV more in the first or 8 meV in the second, and that gain is counted. One that runs out of steps may have up to 50 meV left. The size correction (after Kumagai and Oba) uses a static permittivity of 13.6 to 16.4 by axis. Of two sites it is on the one that is lowest at a charge of 0, by 0.27 eV in PBEsol. Its other charges were started only there, and on another site its levels may differ.", "VASP then ran DD-RSH-CAM on four of the defect's structures and on the perfect cell, with the atoms held. Those are the states that were stable in r²SCAN or might become so, and the hybrid hasn't tested any other charge. The valence-band top is the perfect cell's highest level, moved by r²SCAN's step from its k-point to the true top, and the gap of 1.9 eV is DD-RSH-CAM's by our DFT code. These values leave out spin–orbit coupling, which narrows the ground state's gap by 0.08 eV. DD-RSH-CAM's share of exact exchange falls from 100% at short range to 14% at long range, which is the inverse of the crystal's electronic permittivity, and is half way between at 0.4 Å.", "An electron that might trap itself beside it wasn't sought. This Ba has no valence electron left to give once the defect's charge is 0, so at +2 the further holes are on the host's atoms. Only the nearest neighbours are listed, so longer bonds may be left out.", "The remaining notes are on the crystal's structure and ground state.", "Without spin–orbit coupling, a narrow gap in r²SCAN+rVV10 of a compound of Sb, Te, Hg or Tl can be too wide as well as too narrow."], "caution": "Some of these results are doubtful; see the notes after them.", "values": {"host_band_gap_eV": 1.9, "stable_charges": [2, 1, 0], "transition_levels": [{"charges": "+2/+1", "above_valence_band_eV": 0.1, "below_conduction_band_eV": 1.8}, {"charges": "+1/0", "above_valence_band_eV": 0.33, "below_conduction_band_eV": 1.57}]}, "structure": {"cell": {"a": 4.374, "b": 14.906, "c": 7.608}, "sites": [["Ba", "2a", 0, 0.1012, 0], ["Ba", "2a", 0, 0.3916, 0.3201], ["Hg", "2b", 0.5, 0.1433, 0.5066], ["Hg", "2b", 0.5, 0.3515, 0.8395], ["Se", "2a", 0, 0.2263, 0.621], ["Se", "2b", 0.5, 0.0164, 0.2755], ["Se", "2b", 0.5, 0.2603, 0.1116], ["Se", "2b", 0.5, 0.4701, 0.6113]], "relaxed_in": "r²SCAN+rVV10", "starting_structure": "a measured one from the Crystallography Open Database"}, "ground_state": {"method": "r²SCAN+rVV10", "program": "our DFT code", "energy_above_hull_meV_per_atom": 0, "magnetic_order": "none"}, "notes_on_the_results": {"notes": ["As the Fermi level rises through the gap, the defect's charge goes from +2 to +1, then 0. (+2/+1) lies 0.10 eV above the valence-band top and 1.80 eV below the conduction-band bottom. (+1/0) lies 0.33 eV above the valence-band top and 1.57 eV below the conduction-band bottom. No negative state was found to be stable in the gap (though the crossing (0/−2) lies only 0.14 eV inside the conduction band).", "Counting from the valence-band top, the study from r²SCAN+rVV10's energies, in HSE06's gap of 1.6 eV, has (+1/0) at 0.35 eV. That puts (+1/0) 1.22 eV below HSE06's conduction-band bottom. That study's energy at a charge of +1 isn't plain r²SCAN's, whose self-interaction tends to spread a carrier. The trapped hole's energy is taken from its orbital, as calculated in the same structure without that carrier.", "At a charge of 0, it has 5 Se at 3.00 to 3.24 Å, where Hg had 4 Se at 2.58 to 3.14 Å. At a charge of +1, with one unpaired electron and 79% of the atoms' spin on two Se, it has 5 Se at 3.06 to 3.23 Å, where Hg had 4 Se at 2.58 to 3.14 Å. At a charge of +2, it has 5 Se at 3.03 to 3.13 Å, where Hg had 4 Se at 2.58 to 3.14 Å, and lies 0.8 Å off the site, and one Se atom has moved 1.0 Å towards the defect's site, and two Se have formed a bond of 2.48 Å.", "With self-interaction taken out, the study in r²SCAN traps a hole 0.35 eV from the valence-band top, at a charge of +1. Methods can differ by half an eV or more on such a carrier, even on one structure.", "That near the valence-band top, and at so high a charge, (+2/+1) may not lie in the gap at all, given the error of the correction for the cell's size.", "The charge +1 is stable by only 0.12 eV, which is within this method's error, so it may not be stable at all."], "on_the_method": {"known_error": "This sort of defect wasn't checked systematically, but donors' levels deeper than 0.1 eV were 0.4 eV from measured ones on average, and anion vacancies' 0.2 eV."}}, "run_times": {"this_property": ["Our DFT code, r²SCAN DFPT permittivity and Born charges with their ground state (16 atoms, 60 k-points, 180-point k-mesh for the density and further k-points of its own for the field's response): 4.8 min on 16 vCPUs (Intel Xeon).", "Our DFT code, RPA@r²SCAN dielectric matrix at one q-point with its ground state (16 atoms, 2 k-points, 2,070 empty bands, 150 eV screening cutoff): 79 s on 16 vCPUs (AMD EPYC).", "Our DFT code, DD-RSH-CAM single point (16 atoms, 30 k-points): 2.0 min on 32 vCPUs (AMD EPYC).", "Our DFT code, DD-RSH-CAM's screened stand-in single point with band energies (16 atoms, 30 k-points, bands at 2 k-points): 3.0 min on 32 vCPUs (AMD EPYC).", "Our DFT code, r²SCAN single point, 2 runs (16 atoms): 19 s (24 k-points) and 53 s (80 k-points) on 4 vCPUs (AMD EPYC).", "Our DFT code, r²SCAN single point with band energies (16 atoms, 24 k-points, bands at 44 k-points): 22 s on 16 vCPUs (Intel Xeon).", "Our DFT code, r²SCAN single point with band energies, 2 runs (16 atoms, 24 k-points): 22 s (bands at 7 k-points) and 26 s (bands at 8 k-points) on 4 vCPUs (AMD EPYC).", "Our DFT code, HSE06 single point with band energies (16 atoms, 30 k-points, bands at 2 k-points): 3.6 min on 32 vCPUs (Intel Xeon).", "Our DFT code, r²SCAN single point with band energies (16 atoms, 40 k-points, bands at 4 k-points): 28 s on 4 vCPUs (AMD EPYC).", "Our DFT code, r²SCAN DFPT Γ-point phonons, permittivity and Born charges with their ground state (16 atoms, 60 k-points, 180-point k-mesh for the density and further k-points of its own for the field's response): 4.5 min on 16 vCPUs (AMD EPYC).", "pydefect, finite-size charge corrections, 25 runs: 2 to 6 s each on 4 vCPUs, summing to 76 s.", "Its runs, timed or not, include those on the perfect crystal, and the semilocal search for the defect's structures."]}}